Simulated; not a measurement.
{"formula": "Ba2PtGa", "space_group": "R3m", "property": "optical response and colour of a metal", "method": {"name": "r²SCAN+rVV10", "program": "dft", "known_error": "In our tests on 21 metals, its reflectance near 633 nm missed the measured one by 4 percentage points in the median, but by 19 to 28 in copper, TiN and AuAl₂, and in an earlier test by 38 in VN."}, "notes": ["The spectrum is that of independent particles, without local fields or spin–orbit coupling. The free electrons' damping isn't calculated, but taken as 0.1 eV. The transitions between bands are smeared by 0.1 eV, and their lifetimes, which would smooth peaks and dips, are left out.", "A reflectance is a flat surface's at normal incidence, and the colour is that of its mirror reflection in daylight. They and ε are means over polarisations. The film is free-standing and has that mean ε, and the sunlight is AM1.5G. The sphere is far smaller than the wavelength, and a value for a range is a mean over photon energy. The dip is the lowest clear local minimum from 390 to 750 nm, and its place is only rough.", "These are the figures of the magnetic order that is given, and can change much with that order. The plasma energy and colour can be far off if the moments are false. Local fields would change ε most for light polarised perpendicular to its layers.", "The lowest plasmon is taken as the first energy at which ε₁ rises through zero with an ε₂ under 2, or under 5 if that zero is sharp. The strongest peak of energy loss can lie far higher."], "caution": "The crystal's structure or ground state is in some doubt; see the notes after the results.", "values": {"unscreened_plasma_energy_of_free_electrons_eV": 2.65, "least_unscreened_plasma_energy_over_polarisations_eV": 1.62, "polarisation_of_plasmon_and_onset": "across c", "lowest_plasmon_eV": 6.43, "interband_onset_eV": null, "reflectance_percent": {"450 nm": 42, "550 nm": 53, "633 nm": 55, "650 nm": 56}, "permittivity_at_633_nm": {"ε1": -6.2, "ε2": 9.6}, "dip_in_reflectance": {"wavelength_nm": 400, "reflectance_percent": 25}, "interband_ε2": {"0.5 eV": 40, "0.75 eV": 21, "1 eV": 27, "1.25 eV": 26, "1.5 eV": 19, "2 eV": 9.1, "3 eV": 3.6, "5 eV": 3.9}, "plasmonic_quality_−ε1/ε2_at_633_nm": 0.65, "colour_CIELAB": {"L*": 78, "a*": -5, "b*": 12, "C*": 13}, "sunlight_absorbed_by_an_opaque_piece_percent": 46, "daylight_through_a_10_nm_film_percent": 48, "width_of_hyperbolic_range_eV": 0.0, "absorption_of_a_small_sphere_in_water_um2_per_um3": {"400 to 700 nm": 38, "700 to 1350 nm": 7.4}, "mean_interband_ε2_from_800_to_2500_nm": 25}, "structure": {"cell": {"a": 4.483, "c": 25.746}, "sites": [["Ba", "3a", 0, 0, 0], ["Ba", "3a", 0, 0, 0.1649], ["Pt", "3a", 0, 0, 0.4162], ["Ga", "3a", 0, 0, 0.749]], "relaxed_in": "r²SCAN+rVV10", "starting_structure": "a calculated one from the Alexandria database"}, "ground_state": {"method": "r²SCAN+rVV10", "program": "dft", "energy_above_hull_meV_per_atom": 28, "magnetic_order": "ferromagnetic", "kind_of_order_is_decided_in_this_method": false}, "notes_on_the_results": {"notes": ["The free electrons' plasma energy is 2.65 eV (3.0 across c and 1.6 along c). The plasmon is given for light polarised across c, where the crystal conducts best. That polarisation's ε₁ first rises through zero at 0.78 eV, but with an ε₂ of 25 that is too damped to count as a plasmon. The lowest zero that is sharp, or has little loss, is the plasmon at 6.43 eV. By axis, the lowest plasmons are: 6.43 eV (a zero at 0.78 eV is too damped) across c and 7.22 eV (a zero at 0.19 eV is too damped) along c.", "Up to 8 eV, the mean ε₂ of the transitions between bands has local peaks of 6.2 at 4.0 eV and 2.8 at 7.0 eV. For light polarised across c, the ε₂ of the transitions between bands is already over 1 at 0.3 eV, the lowest energy that is looked at, so no onset is given. A clear window, in which it stays under 1 just above the plasmon, is looked for only where the plasmon lies under 5 eV.", "At 633 nm, by axis, ε is −9.1 + 11i across c and −0.36 + 6.1i along c. Depending on the polarisation, it reflects 65% across c and 36% along c, a contrast of 30 points by the unrounded values.", "Between 0.5 and 5 eV, a small sphere of it in water absorbs with its most prominent peak at 2.76 eV, where its cross-section for each volume is 70 μm² per μm³ and ε is −3.0 + 3.1i for the polarisation that absorbs most. By 5 eV that cross-section has risen further, to 92. The sphere's plasmon needs ε₁ near −3.5 and a small ε₂.", "From 2.04 eV to 3.09 eV, ε₁ is negative for one polarisation and positive for another, and that is the widest of several such stretches. But to count as hyperbolic it has to be larger in size than ε₂ in both, and no such range is 0.05 eV wide. Within that stretch it comes nearest at 2.84 eV, where ε is −2.1 + 2.9i across c and 2.4 + 3.5i along c.", "The remaining notes are on the crystal's structure and ground state.", "The magnetic order is undecided, since no order with opposed spins was tried. DFT often gives a metal weak moments that the real one lacks, so this one's may not be real."]}, "run_times": {"this_property": ["r²SCAN+rVV10 single point with independent-particle optics (4 atoms, 1,728 k-points, 82 bands, k·p interpolation between the k-points, spin-polarised): 95 s on 16 vCPUs (AMD EPYC)."]}}